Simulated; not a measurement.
{"formula": "TmCuAs2", "space_group": "P4/nmm", "property": "Seebeck coefficient against doping and temperature", "of": {"carriers": "holes"}, "method": {"name": "Boltzmann equation at a constant relaxation time, on r²SCAN's bands with spin–orbit coupling", "program": "VASP 6.6.1 and BoltzTraP2 26.3.1", "known_error": "In our tests on six undoped semimetals at 300 K, it had the wrong sign in four, and missed the measured coefficients by 9 to 177 μV/K. In later tests with our DFT code on ScAs and WSi₂, whose bands overlap by over 1 eV, it had the right signs, and missed their small coefficients by up to 7 μV/K. Our only test on a doped crystal whose bands overlap by over 0.1 eV in r²SCAN was Cu₃SbSe₄, which is really a semiconductor, and there it missed measured coefficients by up to 340 μV/K."}, "notes": ["The bands are VASP's, with its own PAW files, since our DFT code can't give spin–orbit coupling with the PAW files that we made to hold 4f in the core. So their gap without the coupling can differ from the ground state's.", "Each mass is that of one parabolic band with as many holes and the same conductivity or Seebeck coefficient. Those are of the holes alone, and count the undoped crystal's own among them.", "While one sign of carrier conducts, the coefficient depends on how the relaxation time changes with energy, and not on its length. The second set of values has scattering in proportion to the density of states, which in doped crystals missed measurements by more, nearly always falling short, and sometimes had the wrong sign. Among undoped semimetals it had the measured sign in CoSi, NbP, NbAs, TaAs and ScAs, but on r²SCAN's bands not in Fe₂VAl.", "Doping only moves the Fermi level in the static crystal's bands, which is crude at 10²¹ per cm³. Phonon drag and polarons are left out, and whether the crystal can be so doped or so heated isn't calculated.", "The remaining notes are on the crystal's structure and ground state.", "Tm is calculated as trivalent, with its 4f electrons held in the core, so their moment and levels are left out. Its PAW file is pslibrary's, regenerated with an added f projector that was set by agreement with VASP."], "caution": "Some of these results are doubtful; see the notes after them.", "values": {"seebeck_coefficient_microvolt_per_K": null}, "structure": {"origin_choice": 2, "cell": {"a": 3.846, "c": 9.772}, "sites": [["Tm", "2c", 0.25, 0.25, 0.2651], ["Cu", "2a", 0.75, 0.25, 0], ["As", "2b", 0.75, 0.25, 0.5], ["As", "2c", 0.25, 0.25, 0.838]], "relaxed_in": "r²SCAN", "starting_structure": "a measured one from the Crystallography Open Database"}, "ground_state": {"method": "r²SCAN", "program": "our DFT code", "energy_above_hull_meV_per_atom": 0, "magnetic_order_without_4f_moments": "none"}, "notes_on_the_results": {"notes": ["The interpolation misses further points by about 28 meV, which is more than our check allows. So the figures are only a guide, and aren't counted as this crystal's values.", "The undoped crystal's own electrons and holes change the coefficient by 10 μV/K or more up to 10²¹ per cm³ at 300 K, up to 10²¹ at 600 K and up to 10²¹ at 900 K, and the second set's often at heavier doping and lower temperature too. Those values, of which some even have their sign reversed, hang on the overlap, and on giving electrons and holes the same relaxation time. r²SCAN can close a real gap.", "The bands have an overlap of 1.16 eV, against an overlap of 0.96 eV without spin–orbit coupling. A narrow gap or an overlap can change much with the method, and these results with it. The 4f electrons of Tm are held in the core. That leaves out their moments, which would scatter the carriers, and their levels, which may lie in the gap and trap them.", "Within 0.3 eV of their top, the valence bands have maxima at a point near k = (0, 0, 0.25) (2 valleys), at Γ (one valley, 0.02 eV lower), at a point near k = (0, 0, 0.17) (2 valleys, 0.15 eV lower) and at Z (one valley, 0.16 eV lower). Here k is in the reciprocal axes of the conventional cell. Valleys with a barrier of under 15 meV between them count as one.", "BoltzTraP2 interpolated the bands from 679 k-points that symmetry leaves distinct, and misses further points in and around the overlap by about 28 meV.", "If the real crystal has a gap, even HSE06 may leave it too narrow or closed, since the structure was relaxed without one, which can move the bonds that set it.", "The undoped values hang on the overlap, and the coefficient above all on the assumption that electrons and holes have the same relaxation time.", "The values without an axis are for grains of all orientations side by side. It can conduct under 5% as well along c as it does at best, so the coefficient there is of little use, and a few carriers of the other sign can set it.", "No doping that was calculated gives the coefficient the carriers' own sign, so they have no power factor."]}, "run_times": {"this_property": ["VASP, r²SCAN single point, 2 runs (8 atoms): 30 s (32 k-points, light settings) and 96 s (300 k-points) on 4 vCPUs (AMD EPYC).", "VASP, r²SCAN single point with band energies (8 atoms, 294 k-points, bands at 102 k-points): 2.7 min on 16 vCPUs (AMD EPYC).", "VASP, r²SCAN+SOC single point with band energies, 4 runs (8 atoms, 384 k-points): from 15 min (bands at 40 k-points) to 86 min (bands at 264 k-points) on 16 vCPUs, summing to 2.9 h.", "BoltzTraP2, band interpolation and Boltzmann transport (8 atoms, 20 bands, 679 irreducible k-points): 21 s on 4 vCPUs (AMD EPYC).", "BoltzTraP2, band interpolation and search for valleys (8 atoms, 20 bands, 679 irreducible k-points): 18 s on 4 vCPUs (AMD EPYC).", "Together these used 47 vCPU-hours."]}}